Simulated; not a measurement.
{"formula": "KLiIrBr6", "space_group": "P-31c", "property": "orbital make-up of the electronic states", "method": {"name": "r²SCAN+rVV10, with Löwdin's projections of the states", "program": "our DFT code", "known_error": "In our tests on 61 crystals, our DFT code and VASP agreed within 0.05 eV on a centre and 1 point on a share nine times in ten, but another choice of orbitals often changes a share by 10 to 60% of itself, and typically moves a centre by 0.1 eV, or by 0.3 for an early metal's d and 0.7 for a metal's p."}, "notes": ["Our DFT code projects the states on free atoms' orbitals, made orthogonal by Löwdin's method, and our own script averages over energy, so counts and shares are approximate.", "A shell's centre is the mean energy of the middle 80% of its filled states, over all its element's atoms, and its marks are the means around their 10% and 90% points. Its count includes its share of the bonds, so a formally empty shell has one too.", "Energies are from the Fermi level, and states are counted down to −12 eV, or −17 for K 3p and Br 4p. A shell may have gaps between its marks, so its centre is a mean and needn't be a level. Weight in a distant band can pull a mark far out, and the centre too.", "Densities of states are of both spins, and are converged to about 5%, except beside narrow peaks and in dips. Those at the Fermi level are averaged over about 0.1 eV, so beside a steep edge they take in its tail.", "The empty d shell of K isn't projected on, though those of Ca, Sr and Ba are. So the other atoms' figures take in part of that weight, and can read up to about a fifth higher than they would beside one of those three.", "The rest of the states lies in shells that aren't named, such as most elements' outer s, or in no orbital, as between the atoms. Most metals' empty p shells aren't projected on, so their neighbours' counts and shares take in part of that weight.", "These states are calculated without spin–orbit coupling, which would split Br 4p and Ir 5d.", "The remaining notes are on the crystal's structure and ground state.", "The ground state's two gaps alone don't show whether spin–orbit coupling has inverted the bands.", "Without a U, r²SCAN+rVV10 can turn an insulating oxide or halide with moments into a metal.", "The magnetic orders were compared without spin–orbit coupling, which is strong on Ir, and can change which is lowest.", "r²SCAN+rVV10 can give a metal moments that are too large, or that the real one lacks, and can choose the wrong order."], "caution": "The crystal's structure or ground state is in some doubt; see the notes after the results.", "structure": {"cell": {"a": 6.684, "c": 13.982}, "sites": [["K", "2b", 0, 0, 0], ["Li", "2c", "1/3", "2/3", 0.25], ["Ir", "2d", "2/3", "1/3", 0.25], ["Br", "12i", 0.0209, 0.378, 0.6466]], "relaxed_in": "r²SCAN+rVV10", "starting_structure": "a calculated one from the Alexandria database"}, "values": {"filled_shells": {"K 3p": {"electrons_per_atom": 6.0, "centre_eV": -12.64, "lower_mark_eV": -12.7, "upper_mark_eV": -12.6}, "Ir 5d": {"electrons_per_atom": 7.3, "centre_eV": -2.86, "lower_mark_eV": -4.6, "upper_mark_eV": -0.3}, "Br 4p": {"electrons_per_atom": 5.4, "centre_eV": -2.16, "lower_mark_eV": -4.4, "upper_mark_eV": -0.7}}, "states_at_the_fermi_level_per_eV_per_atom": 0.37, "mean_states_per_eV_per_atom_in_ranges_from_the_fermi_level": {"−1.5 to 0 eV": 1.12, "−0.3 to 0 eV": 0.68, "0 to 0.3 eV": 0.37, "0 to 1.5 eV": 0.074}, "shares_at_the_fermi_level_percent": {"Ir 5d": 50, "Br 4p": 48, "the rest": 2}, "states_at_the_fermi_level_per_eV_per_atom_of_its_element": {"Ir 5d": 1.65, "Br 4p": 0.26}}, "ground_state": {"method": "r²SCAN+rVV10", "program": "our DFT code", "energy_above_hull_meV_per_atom": 73, "magnetic_order": "ferromagnetic", "kind_of_order_is_decided_in_this_method": false}, "notes_on_the_results": {"notes": ["Within 1.5 eV of the Fermi level the density of states, per eV and atom and averaged over about 0.1 eV, is highest (1.94) at −0.85 eV. It stays above half of that from −1.18 to −0.68 eV. Within 1.5 eV of the Fermi level it is lowest (0.000) at +1.20 eV.", "The remaining notes are on the crystal's structure and ground state.", "The magnetic order is undecided, since the lowest states are too close to rank with confidence.", "A distortion to a lower symmetry strains the crystal by up to 1.2% and shifts atoms by up to 0.06 Å, which is averaged out in the structure that is given."]}, "run_times": {"this_property": ["Our DFT code, r²SCAN+rVV10 single point with density of states (18 atoms, 108 k-points, 605-point k-mesh for the density of states, spin-polarised): 5.0 min on 16 vCPUs (Intel Xeon)."]}}